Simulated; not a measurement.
{"formula": "Sr4SbAsO", "space_group": "I4mm", "property": "point defect", "of": {"defect": "Te on Sb's site"}, "method": {"name": "DD-RSH-CAM supercell at one k-point, with the atoms held where r²SCAN+rVV10 left them after a search in PBEsol, and corrected for its size", "program": "VASP 6.6.1, with our DFT code for the band gap and the permittivities, and pydefect 0.10.1 for the correction", "known_error": "Seventeen donors' levels were 0.19 eV from measured ones on average, but the six deeper than 0.1 eV were 0.4 off and the worst 1.7."}, "notes": ["Charges from +1 to −1 were calculated, in a supercell of 56 atoms whose images lie 9.7 Å apart. There, at one mean-value k-point, away from Γ, VASP relaxed ten defect structures with PBEsol, and then, with r²SCAN+rVV10, the best at each charge that the defect held. A relaxation stops, often at its first step in the second functional, once it is predicted to gain under 4 meV more in the first or 8 meV in the second, and that gain is counted. One that runs out of steps may have up to 50 meV left. The size correction (after Kumagai and Oba) uses a static permittivity of 14 to 21 by axis.", "Only the nearest neighbours are listed, so longer bonds may be left out.", "The remaining notes are on the crystal's structure and ground state.", "The gap in r²SCAN+rVV10 is typically 20 to 30% too narrow, by our tests.", "With spin–orbit coupling a gap in r²SCAN+rVV10 is usually too narrow, so it needn't be nearer the real one than the gap without."], "caution": "Some of these results are doubtful; see the notes after them.", "structure": {"cell": {"a": 4.871, "c": 17.063}, "sites": [["Sr", "2a", 0, 0, 0], ["Sr", "2a", 0, 0, 0.3498], ["Sr", "4b", 0, 0.5, 0.1608], ["Sb", "2a", 0, 0, 0.8039], ["As", "2a", 0, 0, 0.5317], ["O", "2a", 0, 0, 0.1465]], "relaxed_in": "r²SCAN+rVV10", "starting_structure": "a calculated one, made by putting other elements into a structure from the Materials Project or the Crystallography Open Database and relaxing it with the learned potential PET-OMat"}, "values": {"host_band_gap_eV": 1.95, "stable_charges": [1, 0], "transition_levels": [{"charges": "+1/0", "above_valence_band_eV": 1.94, "below_conduction_band_eV": 0.01, "kind": "shallow donor"}]}, "ground_state": {"method": "r²SCAN+rVV10", "program": "our DFT code", "energy_above_hull_meV_per_atom": 0, "magnetic_order": "none"}, "notes_on_the_results": {"notes": ["VASP then ran DD-RSH-CAM on two of the defect's structures and on the perfect cell, with the atoms held. Those are the states that were stable in r²SCAN or might become so, and the hybrid hasn't tested any other charge. The valence-band top is the perfect cell's highest level, moved by r²SCAN's step from its k-point to the true top, and the gap of 2.0 eV is DD-RSH-CAM's by our DFT code. These values leave out spin–orbit coupling, which narrows the ground state's gap by 0.13 eV. DD-RSH-CAM's share of exact exchange falls from 100% at short range to 14% at long range, which is the inverse of the crystal's electronic permittivity, and is half way between at 0.4 Å.", "As the Fermi level rises through the gap, the defect's charge goes from +1 to 0. (+1/0) is shallow: no deeper state of its electron was found, and a hydrogen-like model with a calculated band mass of 0.28 free-electron masses binds it by roughly 0.011 eV. No negative state was found to be stable in the gap.", "Counting from the valence-band top, the study from r²SCAN+rVV10's energies, in HSE06's gap of 1.7 eV, has (+1/0) shallow, about 0.011 eV from the conduction-band bottom by a hydrogen-like model.", "At a charge of +1, it has 9 Sr at 3.38 to 3.60 Å, where Sb had 9 Sr at 3.35 to 3.53 Å.", "At a charge of −1 the extra electrons spread widely from each of the search's usual starting structures that settled in PBEsol, whose conduction band lies too low. So four distorted starting structures were relaxed again at a k-point where that band lies 0.29 eV higher. None gave a settled structure with those electrons localised in the gap. A DX centre isn't ruled out.", "A shallow level's depth isn't the hybrid's own, since the model takes its mass and permittivity from the study in r²SCAN. In our tests on nine oxides of Zn, Cd or main-group metals, DD-RSH-CAM's gap was always wider than the measured one, by 0.7 eV on average. So this gap may be too wide, and levels may lie nearer one edge or both than is given."]}, "run_times": {"this_property": ["Our DFT code, r²SCAN DFPT permittivity and Born charges with their ground state (7 atoms, 72 k-points, 486-point k-mesh for the density and further k-points of its own for the field's response): 2.5 min on 4 vCPUs (AMD EPYC).", "Our DFT code, RPA@r²SCAN dielectric matrix at one q-point with its ground state (7 atoms, 9 k-points, 844 empty bands, 150 eV screening cutoff): 44 s on 16 vCPUs (Intel Xeon).", "Our DFT code, DD-RSH-CAM single point (7 atoms, 72 k-points): 34 s on 16 vCPUs (Intel Xeon).", "Our DFT code, r²SCAN single point, 2 runs (7 atoms): 9 s (75 k-points) and 14 s (243 k-points) on 4 vCPUs (AMD EPYC).", "Our DFT code, r²SCAN single point with band energies, 6 runs (7 atoms, 75 k-points): from 7 s (bands at 6 k-points) to 19 s (bands at 50 k-points) on 4 vCPUs (AMD EPYC), summing to 62 s.", "Our DFT code, HSE06 single point (7 atoms, 72 k-points): 33 s on 16 vCPUs (AMD EPYC).", "Our DFT code, r²SCAN single point with band energies (7 atoms, 147 k-points, bands at 4 k-points): 13 s on 4 vCPUs (Intel Xeon).", "Our DFT code, r²SCAN DFPT Γ-point phonons, permittivity and Born charges with their ground state (7 atoms, 72 k-points, 576-point k-mesh for the density and further k-points of its own for the field's response): 1.9 min on 16 vCPUs (Intel Xeon).", "pydefect, finite-size charge corrections, 11 runs: 2 to 3 s each on 4 vCPUs, summing to 25 s.", "Its runs, timed or not, include those on the perfect crystal, and the semilocal search for the defect's structures."]}}